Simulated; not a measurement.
{"formula": "C20H14BrClN2O2", "space_group": "P-1", "property": "relaxed structure and formation energy", "method": {"name": "r²SCAN+rVV10", "program": "dft", "known_error": "On molecular and organic crystals with hydrogen in our tests, none with a Hubbard U, it put 14 formation energies 0.1 eV per atom below their measured enthalpies, and made volumes 5% too small, on average. Its competing phases and elements may have used any of our builds. Put on one zero, their energies agreed within 0.13 meV per atom in nine of ten, but about one magnetic run in fifty ended in another state."}, "notes": ["The hull is built from a list of measured and predicted phases of these elements, in the same method. Most of those were relaxed by a learned potential and then loosely by DFT, which in a few left the potential's cell as it was.", "The formation energy leaves out zero-point energy, which matters with so much hydrogen, and in our tests those of compounds rich in N–H bonds lay 0.06 to 0.19 eV per atom below their measured enthalpies.", "The cohesive energy is relative to free atoms, and not to free molecules.", "An organic compound can lie far above the hull and still keep, since its bonds change only over high barriers.", "The groups are judged by their atoms' distances, and leave out bonds to metals.", "A label such as C1 counts that element's sites, in the structure's order.", "The formation energy is relative to graphite, H₂ molecules, O₂ molecules, N₂ molecules, solid Br₂ and Cl₂ molecules.", "Our list of phases has no other structure of this formula, so none was compared.", "In a crystal of molecules, the gap in r²SCAN+rVV10 was typically 35 to 45% narrower than by G₀W₀ in our tests."], "values": {"formation_energy_eV_per_atom": -0.073, "energy_above_hull_meV_per_atom": 299, "cohesive_energy_eV_per_atom": 5.2, "band_gap_eV": 2.62, "gap_is_direct": false, "least_direct_gap_eV": 2.65, "density_g_per_cm3": 1.68, "volume_Å3_per_atom": 10.62, "magnetic_order": "none", "covalent_groups_of_non_metals_per_formula_unit": {"C20H14BrClN2O2": 1}, "dimensions_of_bonding": 0, "is_polar": false, "nearest_neighbours_Å": {"H–N": 1.01, "H–O": 1.01, "C–H": 1.08, "C–O": 1.22, "C–N": 1.3, "C–C": 1.38, "C–Cl": 1.74, "C–Br": 1.9}, "neighbours": {"C1, C2, C3, C4, C6, C11, C14, C15, C16, C17, C19 and C20": "1 H at 1.08 to 1.09 Å and 2 C at 1.38 to 1.40 Å (C–C–C 118 to 121°)", "C5": "2 C at 1.38 and 1.39 Å (122° apart) and 1 Br at 1.90 Å", "C7": "1 O at 1.34 Å and 2 C at 1.40 and 1.42 Å", "C8, C10 and C13": "3 C at 1.40 to 1.49 Å", "C9": "1 N at 1.30 Å and 2 C at 1.46 and 1.49 Å", "C12": "1 O at 1.22 Å, 1 N at 1.37 Å and 1 C at 1.49 Å", "C18": "2 C at 1.39 Å (122° apart) and 1 Cl at 1.74 Å", "H1, H2, H3, H4, H5, H7, H9, H10, H11, H12, H13 and H14": "1 C at 1.08 to 1.09 Å", "H6": "1 O at 1.01 Å, facing 1 N at 1.63 Å (O–H···N 147°)", "H8": "1 N at 1.01 Å", "O1": "1 H at 1.01 Å and 1 C at 1.34 Å", "O2": "1 C at 1.22 Å", "N1": "1 C at 1.30 Å and 1 N at 1.35 Å (C–N–N 120°)", "N2": "1 H at 1.01 Å, 1 N at 1.35 Å and 1 C at 1.37 Å (N–N–C 118°)", "Br": "1 C at 1.90 Å", "Cl": "1 C at 1.74 Å"}, "lowest_mixture_of_other_formulas": [{"formula": "C", "share_of_atoms": 0.487}, {"formula": "H2O", "space_group": "R-3", "share_of_atoms": 0.15, "formation_energy_eV_per_atom": -1.067, "structure_is_from": "the Materials Project"}, {"formula": "NH4Br", "space_group": "P-43m", "share_of_atoms": 0.15, "formation_energy_eV_per_atom": -0.6, "structure_is_from": "the Materials Project"}, {"formula": "NH4Cl", "space_group": "P-43m", "share_of_atoms": 0.15, "formation_energy_eV_per_atom": -0.706, "structure_is_from": "the Materials Project"}, {"formula": "CH4", "space_group": "I-43m", "share_of_atoms": 0.062, "formation_energy_eV_per_atom": -0.258, "structure_is_from": "the Materials Project"}], "energy_above_that_mixture_meV_per_atom": 299}, "structure": {"cell": {"a": 6.956, "b": 10.578, "c": 12.291, "alpha": 71.08, "beta": 83.63, "gamma": 86.1}, "sites": [["C", "2i", 0.0672, 0.2451, 0.2436], ["C", "2i", 0.0688, 0.3705, 0.1598], ["C", "2i", 0.1388, 0.6781, 0.2344], ["C", "2i", 0.1541, 0.6636, 0.3489], ["C", "2i", 0.1538, 0.8047, 0.1531], ["C", "2i", 0.1818, 0.9156, 0.1843], ["C", "2i", 0.1846, 0.7732, 0.3837], ["C", "2i", 0.1982, 0.9026, 0.3003], ["C", "2i", 0.2229, 0.0207, 0.3335], ["C", "2i", 0.2262, 0.1562, 0.2459], ["C", "2i", 0.2265, 0.4078, 0.0779], ["C", "2i", 0.2807, 0.0751, 0.5966], ["C", "2i", 0.3062, 0.1919, 0.635], ["C", "2i", 0.3144, 0.3243, 0.562], ["C", "2i", 0.3233, 0.1651, 0.7527], ["C", "2i", 0.3436, 0.4266, 0.6051], ["C", "2i", 0.3563, 0.2659, 0.7967], ["C", "2i", 0.3695, 0.3958, 0.7213], ["C", "2i", 0.3862, 0.1948, 0.1647], ["C", "2i", 0.3854, 0.3199, 0.0807], ["H", "2i", 0.056, 0.562, 0.8422], ["H", "2i", 0.059, 0.7857, 0.6955], ["H", "2i", 0.1152, 0.5921, 0.2088], ["H", "2i", 0.1386, 0.5665, 0.4142], ["H", "2i", 0.1896, 1.0134, 0.1197], ["H", "2i", 0.2198, 0.8397, 0.5054], ["H", "2i", 0.2259, 0.5054, 0.0124], ["H", "2i", 0.2681, 0.1963, 0.4237], ["H", "2i", 0.3, 0.3508, 0.4702], ["H", "2i", 0.3109, 0.063, 0.8095], ["H", "2i", 0.3485, 0.5296, 0.5502], ["H", "2i", 0.3729, 0.2442, 0.8876], ["H", "2i", 0.5115, 0.1275, 0.1686], ["H", "2i", 0.5097, 0.3486, 0.0177], ["O", "2i", 0.1971, 0.7508, 0.4965], ["O", "2i", 0.2768, 0.9603, 0.663], ["N", "2i", 0.2379, 0.9998, 0.4423], ["N", "2i", 0.2619, 0.1026, 0.481], ["Br", "2i", 0.1262, 0.8237, 0.9961], ["Cl", "2i", 0.4283, 0.5233, 0.7705]], "relaxed_in": "r²SCAN+rVV10", "before_relaxation": {"source": "a measured one from the Crystallography Open Database", "space_group": "P-1", "cell": {"a": 7.366, "b": 10.689, "c": 12.303, "alpha": 71.98, "beta": 82.23, "gamma": 85.47}, "sites": [["C", "2i", 0.0698, 0.2345, 0.2423], ["C", "2i", 0.0739, 0.3576, 0.1611], ["C", "2i", 0.1405, 0.6831, 0.2305], ["C", "2i", 0.1535, 0.6672, 0.3434], ["C", "2i", 0.1543, 0.8064, 0.1517], ["C", "2i", 0.1791, 0.9142, 0.1866], ["C", "2i", 0.1811, 0.7736, 0.3812], ["C", "2i", 0.194, 0.9002, 0.3012], ["C", "2i", 0.2199, 0.0171, 0.3364], ["C", "2i", 0.2241, 0.1507, 0.25], ["C", "2i", 0.2293, 0.397, 0.0873], ["C", "2i", 0.282, 0.0738, 0.5957], ["C", "2i", 0.3075, 0.19, 0.634], ["C", "2i", 0.3127, 0.3184, 0.5626], ["C", "2i", 0.3276, 0.1663, 0.7485], ["C", "2i", 0.3396, 0.4203, 0.6054], ["C", "2i", 0.3578, 0.2668, 0.7915], ["C", "2i", 0.3655, 0.3924, 0.7179], ["C", "2i", 0.3814, 0.1926, 0.1758], ["C", "2i", 0.3827, 0.3146, 0.0946], ["H", "2i", 0.0296, 0.5861, 0.8433], ["H", "2i", 0.0367, 0.792, 0.7083], ["H", "2i", 0.1225, 0.6109, 0.2068], ["H", "2i", 0.1436, 0.5837, 0.3964], ["H", "2i", 0.1859, 0.9973, 0.1327], ["H", "2i", 0.2118, 0.817, 0.5069], ["H", "2i", 0.231, 0.4794, 0.0323], ["H", "2i", 0.2633, 0.1785, 0.4364], ["H", "2i", 0.298, 0.3366, 0.4853], ["H", "2i", 0.3208, 0.0807, 0.7979], ["H", "2i", 0.34, 0.5069, 0.5577], ["H", "2i", 0.3725, 0.2496, 0.8688], ["H", "2i", 0.4866, 0.138, 0.181], ["H", "2i", 0.4883, 0.3414, 0.0443], ["O", "2i", 0.1931, 0.7486, 0.494], ["O", "2i", 0.2791, 0.9626, 0.6607], ["N", "2i", 0.2368, 0.9955, 0.4434], ["N", "2i", 0.2612, 0.0993, 0.4823], ["Br", "2i", 0.1328, 0.8276, 0.9953], ["Cl", "2i", 0.4149, 0.5201, 0.7677]]}}, "measured": ["Measured at 298 K: a = 7.366 Å, b = 10.689 Å, c = 12.303 Å, α = 71.98°, β = 82.23° and γ = 85.47° (Zheng et al., Acta Crystallographica E, 2009; COD 2222822). The relaxed volume is 6.8% smaller. In the measured cell, the relaxed fractional coordinates put every atom but H within 0.17 Å of its measured place, and every H within 0.34 Å. A measured place of H is often rough, above all where it was found with X-rays, which hardly see H and put it too near the atom that it is bonded to."], "notes_on_the_results": {"notes": ["DFT reaches this structure both by itself and after a learned potential has taken the relaxation's first steps. No distortion of lower symmetry was looked for, except any that an order of spins or orbitals brings, so the crystal may be unstable against one.", "Its volume ends 7% smaller than in the measured structure from which it began. The calculation leaves out thermal and zero-point expansion.", "The strongest bonds, judged by their lengths, form separate C₂₀H₁₄O₂N₂BrCl groups, and the shortest contact between those is H–H at 2.25 Å. Between atoms other than H it is C–O at 3.20 Å.", "No moments survive from a start with parallel spins.", "The band gap is indirect, from the zone-boundary point k = (0, 0.5, 0) to the zone-boundary point k = (0.5, 0, 0). The least direct gap lies at a point near k = (0.17, 0.12, −0.06). Here k is in the reciprocal axes of the conventional cell."]}, "run_times": {"relaxation_and_ground_state": ["The learned potential PET-MAD, first guess at the structure, which DFT may not use (80 atoms): 40 s on 4 vCPUs (AMD EPYC).", "r²SCAN+rVV10 single point, 2 runs (80 atoms, 12 k-points, spin-polarised): 17 to 35 s each on 16 vCPUs (Intel Xeon).", "r²SCAN+rVV10 relaxation, 5 runs (80 atoms): from 21 s (12 k-points, 2 steps) to 90 s (12 k-points, 15 steps) on 16 vCPUs (Intel Xeon), summing to 4.0 min.", "r²SCAN+rVV10 single point with band energies, 2 runs (80 atoms, 12 k-points): 51 s (bands at 84 k-points) and 54 s (bands at 67 k-points) on 16 vCPUs (Intel Xeon).", "Together these used 1.8 vCPU-hours."]}}